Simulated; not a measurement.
{"formula": "AuCrS4", "space_group": "P2/m", "property": "band gap and magnetic moments under pressure", "method": {"name": "r²SCAN, from cells of slightly less and more volume with the shape and atoms relaxed, at 0 K", "program": "dft", "known_error": "In our tests of r²SCAN on nine mostly stiff crystals without moments, the gap's dE/d ln V was on average 1.0 eV from the measured one and its dE/dP 7 meV per GPa, though a soft crystal's error per GPa can be many times that, and those tests say nothing of a magnet's slopes."}, "notes": ["The slopes leave out spin–orbit coupling, which can change them.", "The remaining notes are on the crystal's structure and ground state.", "r²SCAN can choose the wrong magnetic order, or give one to a crystal that really has none."], "caution": "Some of these results are doubtful; see the notes after them.", "values": {"gap_slope_with_pressure_meV_per_GPa": -34.0, "gap_slope_with_log_volume_eV": 1.68, "least_direct_gap_slope_with_log_volume_eV": 0.78, "log_moment_slope_with_log_volume": 0.25, "hydrostatic_bulk_modulus_GPa": 49.4}, "structure": {"cell": {"a": 4.74, "b": 3.534, "c": 6.994, "beta": 91.5}, "sites": [["Au", "1a", 0, 0, 0], ["Cr", "1f", 0, 0.5, 0.5], ["S", "2m", 0.3203, 0, 0.4095], ["S", "2n", 0.1964, 0.5, 0.8207]], "relaxed_in": "r²SCAN", "starting_structure": "a guess, made by putting other elements into another crystal's structure, and relaxing or resizing it with learned potentials"}, "ground_state": {"method": "r²SCAN", "program": "dft", "energy_above_hull_meV_per_atom": 53, "band_gap_eV": 0.23, "band_gap_with_spin_orbit_eV": 0.25, "magnetic_order": "antiferromagnetic"}, "notes_on_the_results": {"notes": ["With 1% less and more volume (steps of 0.01 in ln V), and the shape and atoms relaxed, in the same magnetic order, the pressure changes by +0.51 and −0.48 GPa, which is a bulk modulus of 49.4 GPa. Each 1% of volume changes a by 0.38%, b by 0.16% and c by 0.45%, and the angles too.", "The r²SCAN gap changes by −16 meV when squeezed and by +17 meV when stretched, so dE/d ln V is 1.68 eV and dE/dP is −34.0 meV per GPa.", "The least direct gap changes by −7 meV when squeezed and by +9 meV when stretched, so its dE/d ln V is 0.78 eV and its dE/dP is −15.8 meV per GPa.", "The integral of the spin density's size, which is 0.60 μB per atom, changes by −0.25% when squeezed and by +0.25% when stretched, so d ln m/d ln V is 0.25.", "A slope of under 1 eV in the volume is within the method's error, so even its sign is unsure.", "The remaining notes are on the crystal's structure and ground state.", "Calculated moments can open a gap as narrow as this crystal's in one that is really a metal, as r²SCAN's do in TaSe₂, though a real gap may also be wider."]}, "run_times": {"this_property": ["r²SCAN relaxation in a fixed cell, 7 runs (12 atoms, 168 k-points, spin-polarised): from 12 s (1 step) to 40 s (4 steps) on 16 vCPUs (AMD EPYC), summing to 2.9 min.", "r²SCAN single point with band energies, 3 runs (12 atoms, 168 k-points, bands at 170 k-points, spin-polarised): 20 to 22 s each on 16 vCPUs (AMD EPYC), summing to 63 s.", "Together these used 63 vCPU-minutes."]}}